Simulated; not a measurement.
{"formula": "K2SrPaSe4", "space_group": "P2/m", "property": "magnetic ground state among collinear orders", "method": {"name": "r²SCAN+rVV10", "program": "dft", "known_error": "On compounds of Ce, Yb and the actinides in our tests, it told rightly whether a magnet has a net moment or is an antiferromagnet in 29 of 41, and gave moments to 30 of 43 that have no magnetic order. Its competing phases and elements may have used any of our builds. Put on one zero, their energies agreed within 0.13 meV per atom in nine of ten, but about one magnetic run in fifty ended in another state."}, "notes": ["The moments are spins alone, and a site's is that within a sphere whose radius is about 0.4 of its atom's shortest bond.", "The values with spin–orbit coupling rest on a further run, with no atom moved and the spins started along c. All the others leave it out.", "Few compounds of Pa have been made, so a missing competing phase is likelier than usual.", "A partly filled 5f shell has several states in r²SCAN, and a calculation can end in one that is up to 0.1 eV per atom above the lowest, with another gap and another ranking of the magnetic orders.", "The moments on protactinium are the spins alone, without the orbital moment, which opposes the spin and is usually as large or larger. The real moments on protactinium, and their order, may be quite different, or they may vanish.", "The fillings of the 5f orbitals in these states weren't compared, so some of the difference between them may not be a coupling of the spins.", "r²SCAN puts the filled 5f levels of protactinium too high and the empty ones too low, so the real gap may be much wider than r²SCAN's.", "With spin–orbit coupling a gap in r²SCAN+rVV10 is usually too narrow, so it needn't be nearer the real one than the gap without."], "caution": "Some of these results are doubtful; see the notes after them.", "values": {"magnetic_order": "antiferromagnetic", "kind_of_order_is_decided_in_this_method": true, "net_moment_μB_per_formula_unit": 0.0, "site_moments_μB": {"Pa": [0.98, -0.98]}, "with_spin_orbit": {"sizes_of_spin_moments_μB": {"Pa": 0.9}}, "without_it_on_the_same_k_points": {"sizes_of_spin_moments_μB": {"Pa": 0.98}}, "list_of_orders": [{"order": "the ground state's order (spins opposed in all of the Pa–Pa pairs at 4.32 Å, none at 7.60 Å and none at 7.93 Å)", "energy_meV_per_magnetic_atom": -167}, {"order": "spins opposed in all of the Pa–Pa pairs at 4.32 Å, none at 7.60 Å and all at 7.93 Å", "energy_meV_per_magnetic_atom": -166}, {"order": "spins opposed in all of the Pa–Pa pairs at 4.32 Å, all at 7.60 Å and none at 7.93 Å", "energy_meV_per_magnetic_atom": -166}, {"order": "spins opposed in all of the Pa–Pa pairs at 4.32 Å, all at 7.60 Å and all at 7.93 Å", "energy_meV_per_magnetic_atom": -166}, {"order": "parallel spins", "energy_meV_per_magnetic_atom": 0}]}, "structure": {"cell": {"a": 7.577, "b": 4.361, "c": 7.93, "beta": 108.33}, "sites": [["K", "1a", 0, 0, 0], ["K", "1e", 0.5, 0.5, 0], ["Sr", "1f", 0, 0.5, 0.5], ["Pa", "1g", 0.5, 0, 0.5], ["Se", "2m", 0.2616, 0, 0.7143], ["Se", "2n", 0.28, 0.5, 0.2888]], "relaxed_in": "r²SCAN+rVV10", "starting_structure": "a calculated one from the Alexandria database"}, "ground_state": {"method": "r²SCAN+rVV10", "program": "dft", "energy_above_hull_meV_per_atom": 9}, "notes_on_the_results": {"notes": ["By their coarse meshes of k-points, the list's energies can be several meV off.", "Spins are opposed in all of the Pa–Pa pairs at 4.36 Å. The spins form alternating (010) layers, 4.4 Å apart.", "This is the lowest state found from nine collinear starts. The list's distances and energies, per Pa, are from rougher runs with fewer k-points, on the structure relaxed from parallel spins. With the two compared states relaxed and with the full k-points, this state lies 132 meV per Pa below parallel spins. The list leaves out further states, from +0.1 up."]}}